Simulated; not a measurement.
{"formula": "PdSeO3", "space_group": "Pnma", "property": "elastic stiffness", "method": {"name": "r²SCAN, from the stresses under strains of about 1% with the atoms relaxed, at 0 K", "program": "dft", "known_error": "In our tests of r²SCAN on semiconductors and insulators without moments, the bulk modulus was typically 6% from the measured one (167 crystals), and the shear modulus 4%, mostly too high (57)."}, "notes": ["The constants are the independent ones, in Voigt's notation, with x along a and y in the plane of a and b.", "The first three moduli are a polycrystal's, as Hill's means of Reuss's and Voigt's bounds, and they give the sound speeds and the Debye temperature. The hydrostatic bulk modulus is a single crystal's, in the limit of zero pressure. The minimum conductivity is Cahill's estimate of what vibrations alone would carry in the same solid fully disordered, at high temperature, and isn't the crystal's.", "An elastically stable crystal can still have unstable vibrations.", "The remaining notes are on the crystal's structure and ground state.", "In our tests on compounds of Rh, Ir, Pd, Pt or Au with oxygen or a halogen, the gap in r²SCAN was typically 30 to 50% narrower than HSE06's, which may itself be too wide."], "caution": "Some of these results are doubtful; see the notes after them.", "values": {"bulk_modulus_GPa": 34.1, "shear_modulus_GPa": 31.4, "young_modulus_GPa": 72.2, "poisson_ratio": 0.15, "elastically_stable": true, "elastic_constants_GPa": {"C11": 83.0, "C12": 21.4, "C13": -1.8, "C22": 123, "C23": 30.8, "C33": 46.7, "C44": 32.8, "C55": 16.4, "C66": 61.3}, "density_g_per_cm3": 5.58, "hydrostatic_bulk_modulus_GPa": 29.0, "bulk_modulus_bounds_GPa": [29.0, 39.3], "shear_modulus_bounds_GPa": [27.3, 35.6], "universal_anisotropy_index": 1.9, "bulk_over_shear_modulus": 1.09, "young_moduli_along_x_y_z_GPa": [78.0, 96.3, 38.3], "linear_compressibilities_along_x_y_z_per_TPa": [12.4, 0.6, 21.5], "longitudinal_sound_speed_km_per_s": 3.69, "transverse_sound_speed_km_per_s": 2.37, "mean_sound_speed_km_per_s": 2.61, "debye_temperature_K": 323, "minimum_lattice_thermal_conductivity_W_per_m_K": 0.81}, "structure": {"cell": {"a": 6.716, "b": 7.009, "c": 5.904}, "sites": [["Pd", "4a", 0, 0, 0], ["Se", "4c", 0.0665, 0.25, 0.4632], ["O", "4c", 0.0756, 0.25, 0.154], ["O", "8d", 0.2081, 0.0571, 0.5177]], "relaxed_in": "r²SCAN", "starting_structure": "a calculated one from the Alexandria database"}, "ground_state": {"method": "r²SCAN", "program": "dft", "energy_above_hull_meV_per_atom": 20, "magnetic_order": "none"}, "notes_on_the_results": {"notes": ["The crystal is so anisotropic that its polycrystal's bulk modulus, and what follows from that, is only a rough guide.", "The remaining notes are on the crystal's structure and ground state.", "The crystal lies 20 meV per atom above another structure of this formula, a measured one (COD 4333283) in space group P2_1/m."]}, "run_times": {"this_property": ["r²SCAN relaxation in a fixed cell for the elastic constants, 7 runs (20 atoms, 72 k-points): from 14 s (1 step) to 40 s (6 steps) on 16 vCPUs (Intel Xeon), summing to 3.6 min."]}}